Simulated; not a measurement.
{"formula": "MgF2", "space_group": "P4_2/mnm", "property": "point defect", "of": {"defect": "Cu on Mg's site"}, "method": {"name": "r²SCAN supercell at one k-point, searched from several starting structures in PBEsol, corrected for its size, and set against HSE06's band edges", "program": "VASP 6.6.1, with our DFT code for the band edges and the permittivity, and pydefect 0.10.1 for the correction", "known_error": "Twenty-nine levels of Ti to Cu, nearly all in tetrahedral semiconductors, were 0.2 eV from measured ones on average, but both in gaps of over 3.5 eV were 0.8 too high; formation energies were 0.5 eV off for Schottky and Frenkel pairs, nearly all in halides, and a like calculation of neutral oxygen vacancies was 0.8 eV off."}, "notes": ["Charges from +1 to −3 were calculated, in a supercell of 78 atoms whose images lie 9.7 Å apart. There, at one mean-value k-point, away from Γ, VASP relaxed 19 defect structures with PBEsol, and then, with r²SCAN, the best at each charge that the defect held. A relaxation stops, often at its first step in the second functional, once it is predicted to gain under 4 meV more in the first or 8 meV in the second, and that gain is counted. One that runs out of steps may have up to 50 meV left. The size correction (after Kumagai and Oba) uses a static permittivity of 4.6 to 5.4 by axis.", "Each charge's spin was chosen at a k-point that splits degenerate levels, and in PBEsol unless another came close there, so a higher one may be the true one. Only the nearest neighbours are listed, so longer bonds may be left out.", "The remaining notes are on the crystal's structure and ground state.", "The gap of a halide in r²SCAN is typically 25 to 35% too narrow, by our tests."], "caution": "Some of these results are doubtful; see the notes after them.", "structure": {"cell": {"a": 4.622, "c": 3.046}, "sites": [["Mg", "2a", 0, 0, 0], ["F", "4f", 0.303, 0.303, 0]], "relaxed_in": "r²SCAN", "starting_structure": "a calculated one from the Materials Project"}, "values": {"stable_charges": null, "transition_levels": null, "formation_energy_with_fermi_level_at_valence_band_top_eV": null, "formation_energy_with_fermi_level_in_mid_gap_eV": null}, "ground_state": {"method": "r²SCAN", "program": "our DFT code", "energy_above_hull_meV_per_atom": 0, "magnetic_order": "none"}, "notes_on_the_results": {"notes": ["The band edges are HSE06's, by our DFT code, 9.5 eV apart. Aligned by the mean electrostatic potential, HSE06's valence-band top lies 1.12 eV below r²SCAN's, and its conduction-band bottom 0.31 eV above r²SCAN's, whose gap is 8.04 eV with the supercell's settings. Unless it is said below, a deep level stays put while those edges move, so its depth changes by that edge's shift.", "The defect's levels aren't settled, since at a charge of +1 a run didn't finish or didn't settle.", "The study goes on without counting those runs of the defect, so none of the numbers below is settled. As the Fermi level rises through the gap, the defect's charge goes from +1 to 0, then −1. (+1/0) lies 2.46 eV above the valence-band top and 7.01 eV below the conduction-band bottom. (0/−1) lies 6.43 eV above the valence-band top and 3.04 eV below the conduction-band bottom.", "At a charge of −1, it has 6 F at 2.05 to 2.23 Å, where Mg had 6 F at 1.99 Å. At a charge of 0, with one unpaired electron and 82% of the atoms' spin on one Cu, it has 6 F at 1.93 to 2.09 Å, where Mg had 6 F at 1.99 Å. At a charge of +1, with two unpaired electrons and 60% of the atoms' spin on one Cu, it has 6 F at 1.92 Å, where Mg had 6 F at 1.99 Å.", "Formation energy, not settled: 0.33 eV with the Fermi level in mid-gap (−2.13 eV at the valence-band top and −2.71 eV at the conduction-band bottom), under the conditions of growth that favour the defect most, with chemical potentials, counted from the elements at 0 K, of −3.32 eV for Cu and −9.33 eV for Mg, in equilibrium with solid CuF₂ from the Materials Project. Where the energy is below zero, the defect would form until it had moved the Fermi level.", "At a charge of −1 the defect can capture a hole from the valence-band top, which frees 6.43 eV. Its luminescence isn't settled, since its levels aren't, so these numbers are only for information. The atoms then move, by 2.0 amu^½ Å in mass-weighted distance, and give 1.65 eV to phonons, so the emission peaks at 4.79 eV. Of that relaxation, 0.67 eV is the correction for the cell's size, mostly for the ions' polarisation beyond it. The motion and its forces are only those within the cell. By the forces that set off that motion, the phonons' mean energy is 57 meV, and so the Huang–Rhys factor is 29. That makes the band 0.72 eV wide at half its height in the cold, and 0.81 eV at 300 K. The two states' parabolas cross 3.5 eV up, which is the classical barrier to capture without light. Any error in HSE06's gap passes into these energies.", "At a charge of +1 at least one starting structure didn't settle, or rearranged the whole cell, and is left out. Where Cu has a partly filled d or f shell, its levels are less sure, since r²SCAN misplaces such a shell.", "The remaining notes are on the crystal's structure and ground state.", "The crystal's relaxation began in space group Pnnm with 6 atoms in the primitive cell, and ended within 0.03 Å of the higher symmetry of space group P4_2/mnm."]}, "run_times": {"this_property": ["Our DFT code, r²SCAN single point (6 atoms, 128 k-points): 4 s on 4 vCPUs (AMD EPYC).", "Our DFT code, HSE06 single point with band energies (6 atoms, 108 k-points, bands at 2 k-points): 10 s on 16 vCPUs (AMD EPYC).", "Our DFT code, r²SCAN single point with band energies (6 atoms, 490 k-points, bands at 4 k-points): 8 s on 4 vCPUs (AMD EPYC).", "Our DFT code, r²SCAN DFPT Γ-point phonons, permittivity and Born charges with their ground state (6 atoms, 128 k-points, further k-points of its own for the field's response): 13 s on 4 vCPUs (AMD EPYC).", "pydefect, finite-size charge corrections, 20 runs: 2 to 3 s each on 4 vCPUs, summing to 46 s.", "Its runs, timed or not, include those on the perfect crystal, and any on an element, but not those behind its hull of competing phases."]}}